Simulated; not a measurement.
{"formula": "Hf3SnC", "space_group": "Cmcm", "property": "Bader charges", "method": {"name": "r²SCAN, with Bader's analysis of the density", "program": "our DFT code", "known_error": "In our tests on over 100 crystals, our DFT code's and VASP's mean charges of an element differed by 0.01 e in the median, and by about 0.3 e at most, in perchlorates, where our DFT code's match a calculation with all the electrons."}, "notes": ["Sites are numbered by element in the order of the structure's list, and are given only where an element's atoms differ by 0.05 e or more.", "A Bader charge is not an oxidation state: in a salt it's usually smaller, and in an alloy it also counts how the atoms share the space.", "Our own script averages the atoms' charges, and gives any maximum of the density on a bond between two like atoms of a non-metal or metalloid to those atoms.", "Electrons between the atoms, as in an electride, count as an atom's unless the density has a maximum there.", "The values leave out spin–orbit coupling."], "structure": {"cell": {"a": 3.399, "b": 11.863, "c": 9.018}, "sites": [["Hf", "4c", 0, 0.0383, 0.25], ["Hf", "8f", 0, 0.3776, 0.0426], ["Sn", "4c", 0, 0.7456, 0.25], ["C", "4a", 0, 0, 0]], "relaxed_in": "r²SCAN", "starting_structure": "a calculated one from the Open Quantum Materials Database"}, "values": {"mean_charges_e": {"Hf": 1.32, "Sn": -1.63, "C": -2.34}, "charges_of_unlike_sites_e": {"Hf1": 1.21, "Hf2": 1.38}, "mean_basin_volumes_Å3": {"Hf": 15.8, "Sn": 29.1, "C": 14.5}}, "ground_state": {"method": "r²SCAN", "program": "our DFT code", "energy_above_hull_meV_per_atom": 0, "magnetic_order": "none"}, "run_times": {"this_property": ["Our DFT code, r²SCAN single point with Bader charges (10 atoms, 576 k-points): 45 s on 4 vCPUs (AMD EPYC)."]}}